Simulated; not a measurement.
{"formula": "La8Al2Sn", "space_group": "Immm", "property": "orbital make-up of the electronic states", "method": {"name": "r²SCAN, with Löwdin's projections of the states", "program": "our DFT code", "known_error": "In our tests on 61 crystals, our DFT code and VASP agreed within 0.05 eV on a centre and 1 point on a share nine times in ten, but another choice of orbitals often changes a share by 10 to 60% of itself, and typically moves a centre by 0.1 eV, or by 0.3 for an early metal's d and 0.7 for a metal's p."}, "notes": ["Our DFT code projects the states on free atoms' orbitals, made orthogonal by Löwdin's method, and our own script averages over energy, so counts and shares are approximate.", "A shell's centre is the mean energy of the middle 80% of its filled states, over all its element's atoms, and its marks are the means around their 10% and 90% points. Its count includes its share of the bonds, so a formally empty shell has one too.", "Energies are from the Fermi level, and states are counted down to −12 eV, or −17 for La 5d, Al 3p, Sn 5s and Sn 5p. A shell may have gaps between its marks, so its centre is a mean and needn't be a level. Weight in a distant band can pull a mark far out, and the centre too.", "Densities of states are of both spins, and are converged to about 5%, except beside narrow peaks and in dips. Those at the Fermi level are averaged over about 0.1 eV, so beside a steep edge they take in its tail.", "The rest of the states lies in shells that aren't named, such as most elements' outer s, or in no orbital, as between the atoms. Most metals' empty p shells aren't projected on, so their neighbours' counts and shares take in part of that weight.", "The d shell of La is wide enough to take in part of the neighbours' states, so its weight in the filled states and at the Fermi level can be too high.", "The f shell of La is empty in the free atom, so its count is mixed in from other states, and its weight in the filled states and at the Fermi level depends much on the projection.", "These states are calculated without spin–orbit coupling, which would split Sn 5p."], "values": {"filled_shells": {"La 5d": {"electrons_per_atom": 2.3, "centre_eV": -1.26, "lower_mark_eV": -3.6, "upper_mark_eV": -0.2}, "La 4f": {"electrons_per_atom": 0.1, "centre_eV": -0.87, "lower_mark_eV": -2.5, "upper_mark_eV": -0.1}, "Al 3p": {"electrons_per_atom": 2.0, "centre_eV": -1.39, "lower_mark_eV": -2.3, "upper_mark_eV": -0.5}, "Sn 5s": {"electrons_per_atom": 1.3, "centre_eV": -7.26, "lower_mark_eV": -7.4, "upper_mark_eV": -6.6}, "Sn 5p": {"electrons_per_atom": 2.8, "centre_eV": -2.08, "lower_mark_eV": -2.6, "upper_mark_eV": -0.9}}, "states_at_the_fermi_level_per_eV_per_atom": 1.1, "mean_states_per_eV_per_atom_in_ranges_from_the_fermi_level": {"−1.5 to 0 eV": 1.0, "−0.3 to 0 eV": 1.04, "0 to 0.3 eV": 1.41, "0 to 1.5 eV": 1.5}, "shares_at_the_fermi_level_percent": {"La 5d": 74, "La 4f": 9, "Al 3p": 6, "Sn 5p": 3, "the rest": 8}, "states_at_the_fermi_level_per_eV_per_atom_of_its_element": {"La 5d": 1.12, "La 4f": 0.13, "Al 3p": 0.38, "Sn 5s": 0.035, "Sn 5p": 0.32}}, "structure": {"cell": {"a": 5.096, "b": 8.779, "c": 15.702}, "sites": [["La", "4g", 0, 0.3287, 0], ["La", "4i", 0, 0, 0.1474], ["La", "8l", 0, 0.2254, 0.3445], ["Al", "4j", 0.5, 0, 0.306], ["Sn", "2b", 0, 0.5, 0.5]], "relaxed_in": "r²SCAN", "starting_structure": "a calculated one from the Alexandria database"}, "ground_state": {"method": "r²SCAN", "program": "our DFT code", "energy_above_hull_meV_per_atom": 86, "magnetic_order": "none"}, "notes_on_the_results": {"notes": ["Within 1.5 eV of the Fermi level the density of states, per eV and atom and averaged over about 0.1 eV, is highest (1.93) at the upper end of that range. Within 1.5 eV of the Fermi level it is lowest (0.76) at −0.80 eV."]}, "run_times": {"this_property": ["Our DFT code, r²SCAN single point with density of states (11 atoms, 8×8×8 k-mesh, 14×14×14 k-mesh for the density of states): 84 s on 16 vCPUs (AMD EPYC)."]}}